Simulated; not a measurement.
{"formula": "RhPt3", "space_group": "Pmmm", "property": "relaxed structure and formation energy", "method": {"name": "r²SCAN", "program": "dft", "known_error": "On alloys and other crystals with few anions or none in our tests, it missed measured formation enthalpies by 0.05 eV per atom and volumes by 1.5% on average. Its competing phases and elements may have used any of our builds. Put on one zero, their energies agreed within 0.13 meV per atom in nine of ten, but about one magnetic run in fifty ended in another state."}, "notes": ["A learned potential took the relaxation's first steps, and DFT finished it. No distortion of lower symmetry was looked for, except any that an order of spins or orbitals brings, so the crystal may be unstable against one.", "The values with spin–orbit coupling rest on a further run, with no atom moved and the spins started along c. All the others leave it out.", "The hull is built from a list of measured and predicted phases of these elements, in the same method. Most of those were relaxed by a learned potential and then loosely by DFT, which in a few left the potential's cell as it was.", "In our tests the cohesive energies of 22 transition metals missed by 0.4 eV per atom on average, and a compound carries its elements' errors in proportion.", "The states at the Fermi level are averaged over about 0.1 eV.", "A label such as Pt1 counts that element's sites, in the structure's order.", "The formation energy is relative to fcc Rh and fcc Pt.", "The magnetic orders were compared without spin–orbit coupling, which is strong on Rh, and can change which is lowest.", "r²SCAN can give a metal moments that are too large, or that the real one lacks, and can choose the wrong order."], "values": {"formation_energy_eV_per_atom": -0.022, "energy_above_hull_meV_per_atom": 2, "cohesive_energy_eV_per_atom": 5.64, "band_gap_eV": 0.0, "states_at_fermi_level_per_eV_per_atom": 1.24, "unenhanced_sommerfeld_coefficient_mJ_per_K2_per_mol_of_atoms": 2.93, "density_g_per_cm3": 19.05, "volume_Å3_per_atom": 14.99, "magnetic_order": "ferromagnetic", "kind_of_order_is_decided_in_this_method": true, "net_moment_μB_per_formula_unit": 2.09, "formation_energy_with_spin_orbit_eV_per_atom": -0.022, "band_gap_with_spin_orbit_eV": 0.0, "states_at_fermi_level_with_spin_orbit_per_eV_per_atom": 1.28, "dimensions_of_bonding": 3, "is_polar": false, "nearest_neighbours_Å": {"Pt–Pt": 2.72, "Rh–Pt": 2.76}, "neighbours": {"Rh": "10 Pt (8 at 2.76 and 2 at 2.77 Å) and 2 Rh at 2.76 Å [cuboctahedron]", "Pt1": "10 Pt (2 at 2.76 and 8 at 2.78 Å) and 2 Rh at 2.77 Å [cuboctahedron]", "Pt2": "8 Pt at 2.72 to 2.82 Å and 4 Rh at 2.76 Å [cuboctahedron]"}, "lowest_mixture_of_other_formulas": [{"formula": "RhPt4", "space_group": "I4/m", "share_of_atoms": 0.625, "formation_energy_eV_per_atom": -0.02, "structure_is_from": "Alexandria"}, {"formula": "RhPt2", "space_group": "Immm", "share_of_atoms": 0.375, "formation_energy_eV_per_atom": -0.028, "structure_is_from": "Alexandria"}], "energy_above_that_mixture_meV_per_atom": 2}, "structure": {"cell": {"a": 2.761, "b": 3.924, "c": 5.536}, "sites": [["Rh", "1a", 0, 0, 0], ["Pt", "1c", 0, 0, 0.5], ["Pt", "2t", 0.5, 0.5, 0.2455]], "relaxed_in": "r²SCAN", "before_relaxation": {"source": "a calculated one from the Alexandria database", "space_group": "Pmmm", "cell": {"a": 2.783, "b": 3.91, "c": 5.624}, "sites": [["Rh", "1a", 0, 0, 0], ["Pt", "1c", 0, 0, 0.5], ["Pt", "2t", 0.5, 0.5, 0.2455]]}}, "notes_on_the_results": {"notes": ["Another structure of this formula, one from the Materials Project in space group I4/mmm, lies 4 meV per atom below the crystal, which counts as a tie, and has nearly the same volume."]}, "run_times": {"relaxation_and_ground_state": ["The learned potential PET-MAD, first guess at the structure, which DFT may not use (4 atoms): 8 s on 4 vCPUs (AMD EPYC).", "r²SCAN single point, 14 runs: from 6 s (4 atoms, 700 k-points, light settings) to 56 s (8 atoms, 350 k-points, spin-polarised, light settings) on 4 vCPUs (Intel Xeon), summing to 5.3 min.", "r²SCAN single point, 6 runs (spin-polarised): from 5 s (8 atoms, 350 k-points, light settings) to 31 s (8 atoms, 1,800 k-points) on 16 vCPUs, summing to 1.7 min.", "r²SCAN relaxation, 4 runs (spin-polarised): from 13 s (4 atoms, 600 k-points, 5 steps) to 69 s (8 atoms, 1,800 k-points, 5 steps) on 16 vCPUs (Intel Xeon), summing to 2.6 min.", "r²SCAN single point, 2 runs (8 atoms, spin-polarised, light settings): 71 s (360 k-points) and 75 s (384 k-points) on 4 vCPUs (Intel Xeon).", "r²SCAN single point, 2 runs (8 atoms, spin-polarised, light settings): 17 s (360 k-points) and 35 s (384 k-points) on 16 vCPUs.", "r²SCAN single point with band energies (4 atoms, 3,600 k-points, bands at 551 k-points, spin-polarised): 20 s on 16 vCPUs (Intel Xeon).", "r²SCAN single point with density of states (4 atoms, 2,592 k-points, spin-polarised): 26 s on 16 vCPUs (Intel Xeon).", "r²SCAN+SOC single point with density of states (4 atoms, 2,592 k-points): 75 s on 16 vCPUs (Intel Xeon).", "Together these used 2.4 vCPU-hours."]}}